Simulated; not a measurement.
{"formula": "MgZnMn4S8", "space_group": "I-4m2", "property": "magnetic moments under pressure", "method": {"name": "r²SCAN, from cells of slightly less and more volume with the shape and atoms relaxed, at 0 K", "program": "dft", "known_error": "In our tests of r²SCAN on three strongly magnetic metals, the net moment's fall with pressure was within 12% of the measured one in two of them, but three times too small in YFe₂, and in 29 crystals whose d ln m/d ln V was 1 or more, another meta-GGA found no magnetic order in half, and typically differed by a factor of two in the rest."}, "notes": ["The remaining notes are on the crystal's structure and ground state.", "Without a U, r²SCAN can turn an insulating sulfide or selenide with moments into a metal, as r²SCAN did GaV₄S₈ in our tests, though most such metals had no gap in HSE06 either.", "r²SCAN can give a metal moments that are too large, or that the real one lacks, and can choose the wrong order."], "caution": "Some of these results are doubtful; see the notes after them.", "structure": {"cell": {"a": 7.39, "c": 9.632}, "sites": [["Mg", "2a", 0, 0, 0], ["Zn", "2c", 0, 0.5, 0.25], ["Mn", "8i", 0.2504, 0, 0.3752], ["S", "8i", 0.2302, 0, 0.6204], ["S", "8i", 0.2759, 0, 0.1325]], "relaxed_in": "r²SCAN", "starting_structure": "a calculated one from the Materials Project"}, "values": {"log_moment_slope_with_log_volume": 0.39, "hydrostatic_bulk_modulus_GPa": 77.0}, "ground_state": {"method": "r²SCAN", "program": "dft", "energy_above_hull_meV_per_atom": 54, "magnetic_order": "antiferromagnetic", "kind_of_order_is_decided_in_this_method": false}, "notes_on_the_results": {"notes": ["With 2% less and more volume (steps of 0.02 in ln V), and the shape and atoms relaxed, in the same magnetic order, the pressure changes by +1.60 and −1.48 GPa, which is a bulk modulus of 77.0 GPa. Each 1% of volume changes a by 0.30% and c by 0.40%.", "The integral of the spin density's size, which is 1.21 μB per atom, changes by −0.80% when squeezed and by +0.78% when stretched, so d ln m/d ln V is 0.39.", "In this method a strain lowers the structure's energy, so it is mechanically unstable, and these results are for it with its symmetry kept.", "The remaining notes are on the crystal's structure and ground state.", "The crystal's relaxation began in space group F-43m with 14 atoms in the primitive cell, and didn't keep that symmetry.", "Another structure of this formula, one from the Materials Project in space group I-4m2 too but with its atoms arranged differently, lies 11 meV per atom below the crystal.", "The magnetic order is undecided, since the lowest states are too close to rank with confidence.", "Against the structure on which the magnetic orders were first compared, the lowest one's relaxation strains the crystal by up to 5.8% and shifts atoms by up to 0.05 Å."]}, "run_times": {"this_property": ["r²SCAN relaxation in a fixed cell, 5 runs (14 atoms, 7×7×7 k-mesh, spin-polarised): from 30 s (1 step) to 59 s (4 steps) on 16 vCPUs (AMD EPYC), summing to 3.7 min."]}}